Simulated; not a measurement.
{"formula": "Ba2PdPt3Sb4", "space_group": "P-4m2", "property": "Mössbauer parameters", "of": {"nucleus": "121Sb"}, "method": {"name": "r²SCAN", "program": "dft", "known_error": "In our tests its isomer shifts missed 16 measured ones by 0.5 mm/s on average, and its quadrupole couplings missed 83 measured ones of various elements, three of them Sb's, by 10% in the median."}, "notes": ["The parameters are for atoms at rest. Velocities are for the γ ray of 37.13 keV. The coupling is eQVzz, for the ground level's tabulated quadrupole moment Q of −543 mb (Stone, IAEA, INDC(NDS)-0833, 2021). A site's number counts its element's sites in the structure's order.", "The isomer shift is against InSb, from the density at the nucleus by a straight line that is fitted to the measured shifts of 16 sites. In our tests that line put InSb itself at +0.47 mm/s, and not at zero. How well it ranks similar crystals hasn't been tested.", "Spin–orbit coupling is left out, which can move the gradients at and beside Pt and Sb. In our tests it moved some heavy elements' by next to nothing, and Bi's in Bi₂Se₃ by over half."], "values": {"sites": {"Sb1": {"isomer_shift_mm_per_s": -0.37, "quadrupole_coupling_mm_per_s": 7.66, "Vzz_1e21_V_per_m2": -17.5, "asymmetry": 0, "Vzz_axis": "along c"}, "Sb2": {"isomer_shift_mm_per_s": -0.35, "quadrupole_coupling_mm_per_s": 7.58, "Vzz_1e21_V_per_m2": -17.3, "asymmetry": 0, "Vzz_axis": "along c"}, "Sb3": {"isomer_shift_mm_per_s": 1.03, "quadrupole_coupling_mm_per_s": 2.46, "Vzz_1e21_V_per_m2": -5.6, "asymmetry": 0.6, "Vzz_axis": "at right angles to c"}}, "mean_isomer_shift_mm_per_s": 0.33}, "structure": {"cell": {"a": 4.788, "c": 10.625}, "sites": [["Ba", "2g", 0, 0.5, 0.2444], ["Pd", "1a", 0, 0, 0], ["Pt", "1b", 0.5, 0.5, 0], ["Pt", "2g", 0, 0.5, 0.6187], ["Sb", "1c", 0.5, 0.5, 0.5], ["Sb", "1d", 0, 0, 0.5], ["Sb", "2g", 0, 0.5, 0.8758]], "relaxed_in": "r²SCAN", "starting_structure": "a calculated one from the Alexandria database"}, "ground_state": {"method": "r²SCAN", "program": "dft", "energy_above_hull_meV_per_atom": 0, "magnetic_order": "none"}, "notes_on_the_results": {"notes": ["By Löwdin's projections, Sb1's valence shell holds 1.63 s and 3.30 p electrons, of which the p orbital along the axis of Vzz holds 1.23 electrons, and the two across it 1.04 each on average; Sb2's valence shell holds 1.63 s and 3.30 p electrons, of which the p orbital along the axis of Vzz holds 1.23 electrons, and the two across it 1.04 each on average; Sb3's valence shell holds 1.56 s and 3.47 p electrons, of which the p orbital along the axis of Vzz holds 1.18 electrons, and the two across it 1.14 each on average. These counts move charge from anions to cations, so they compare only between sites with like neighbours, and to about 0.03 electron. In our tests an imbalance of under 0.2 electron followed the gradient poorly. In a few test crystals an s electron was worth about −19 mm/s of shift, and a p electron +1."]}, "run_times": {"this_property": ["r²SCAN single point with electric field gradients, 2 runs (10 atoms): 20 s (768 k-points) and 28 s (1,620 k-points) on 16 vCPUs (AMD EPYC).", "r²SCAN single point (10 atoms, 384 k-points): 53 s on 4 vCPUs (AMD EPYC).", "Together these used 16 vCPU-minutes."]}}